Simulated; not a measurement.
{"formula": "Ra2VSi2O8", "space_group": "P4bm", "property": "magnetic ground state among collinear orders", "method": {"name": "r²SCAN+U (U = 1 eV on V)", "program": "dft", "known_error": "On oxides and halides with a U in our tests, it told rightly whether a magnet has a net moment or is an antiferromagnet in 158 of 184, missed measured ordered moments by 0.3 μB on average, and gave an order to 10 of 11 that really have none."}, "notes": ["The moments are spins alone, and a site's is that within a sphere whose radius is about 0.4 of its atom's shortest bond.", "A label such as O1 counts that element's sites, in the structure's order.", "The values with spin–orbit coupling rest on a further run, with no atom moved and the spins started along c. All the others leave it out.", "Nearly all the compounds of Ra from which the hull is built are copies of like elements' compounds, so a missing competing phase is likelier than usual.", "A U can give moments to a compound with one d electron that really has none, as it does the metal SrVO₃, and VO₂, whose ions really pair."], "caution": "Some of these results are doubtful; see the notes after them.", "values": {"magnetic_order": "antiferromagnetic", "kind_of_order_is_decided_in_this_method": false, "net_moment_μB_per_formula_unit": 0.0, "site_moments_μB": {"V": [0.72, -0.72], "O1": [0.1, -0.1]}, "with_spin_orbit": {"sizes_of_spin_moments_μB": {"V": 0.72}}, "without_it_on_the_same_k_points": {"sizes_of_spin_moments_μB": {"V": 0.72}}, "list_of_orders": [{"order": "spins opposed in all of the V–V pairs at 5.38 Å and all at 6.06 Å", "energy_meV_per_magnetic_atom": -0.4}, {"order": "the ground state's order (spins opposed in none of the V–V pairs at 5.38 Å and all at 6.06 Å)", "energy_meV_per_magnetic_atom": -0.2}, {"order": "spins opposed in none of the V–V pairs at 5.38 Å and half at 6.06 Å", "energy_meV_per_magnetic_atom": -0.1}, {"order": "spins opposed in all of the V–V pairs at 5.38 Å and half at 6.06 Å", "energy_meV_per_magnetic_atom": -0.1}, {"order": "parallel spins", "energy_meV_per_magnetic_atom": 0}]}, "structure": {"cell": {"a": 8.566, "c": 5.381}, "sites": [["Ra", "4c", 0.1719, 0.6719, 0], ["V", "2a", 0, 0, 0.466], ["Si", "4c", 0.3709, 0.8709, 0.4819], ["O", "2a", 0, 0, 0.7684], ["O", "2b", 0.5, 0, 0.3735], ["O", "4c", 0.372, 0.872, 0.7781], ["O", "8d", 0.0766, 0.2062, 0.3555]], "relaxed_in": "r²SCAN+U (U = 1 eV on V)", "starting_structure": "a guess, made by putting other elements into another crystal's structure, with its cell estimated from like compounds, by learned potentials and a fit to DFT's volumes"}, "ground_state": {"method": "r²SCAN+U", "program": "dft", "energy_above_hull_meV_per_atom": 0}, "notes_on_the_results": {"notes": ["By their coarse meshes of k-points, the list's energies can be several meV off.", "The lowest orders that were compared lie within 1 meV per magnetic atom of each other, so in this method the crystal would order only below about 10 K, if at all, unless other pairs of spins couple more strongly.", "The magnetic order is undecided, since the lowest states are too close to rank with confidence. One of them has a net moment of 1.0 μB per formula unit, and the values are for another. Spins are parallel out to 5.38 Å, and opposed in all of the V–V pairs at 6.06 Å and in all at 8.10 Å. The spins form alternating (100) layers, 4.3 Å apart.", "This is the lowest state found from seven collinear starts. The list's distances and energies, per V, are from rougher runs with fewer k-points, on the structure relaxed from parallel spins. With the full k-points, and relaxed only where that promised a gain, this state lies 0.2 meV per V below parallel spins. Relaxing this order promised next to no gain, so its structure is the one to which the parallel start relaxed. The order that is lowest in the list has no final run to set against this one, so the pattern of the opposed spins is in doubt. The gap depends on the order: in r²SCAN+U and on the same k-points, another state, with a net moment of 1.0 μB per formula unit, has a gap that is 0.11 eV narrower. The list leaves out further states, from −0.1 up.", "The electrons with a U may settle in several states, and this is the lowest that a search found in this cell."]}}